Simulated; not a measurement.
{"formula": "Y6NiSb2", "space_group": "P-62m", "property": "plasma frequency and Fermi velocity", "method": {"name": "r²SCAN+rVV10", "program": "The DFT code and BoltzTraP2 26.3.1", "known_error": "In our tests on 28 metals, its plasma frequencies missed the measured ones by 13% in the median and were mostly too high, most of all in the magnets Fe and FeSn, at 1.7 and 2.6 times the measured."}, "notes": ["BoltzTraP2 interpolated the bands from 90 irreducible k-points. The sums over the Fermi surface are at 300 K, without spin–orbit coupling. The plasma frequency is Drude's, unscreened. All electrons are taken to have one mean free path λ, which isn't calculated. Correlations that make electrons heavier are left out.", "These are the figures of the magnetic order that is given, and can change much with that order.", "The remaining notes are on the crystal's structure and ground state.", "r²SCAN+rVV10 can give a metal moments that are too large, or that the real one lacks, and can choose the wrong order."], "structure": {"cell": {"a": 8.273, "c": 4.066}, "sites": [["Y", "3f", 0.4058, 0, 0], ["Y", "3g", 0.7622, 0, 0.5], ["Ni", "1a", 0, 0, 0], ["Sb", "2d", "1/3", "2/3", 0.5]], "relaxed_in": "r²SCAN+rVV10", "starting_structure": "a calculated one from the Alexandria database"}, "values": {"plasma_frequency_eV": 2.22, "rms_fermi_velocity_1e5_m_per_s": 3.0, "resistivity_times_mean_free_path_1e-16_ohm_m2": 32.0, "lowest_plasma_frequency_eV": 1.38, "highest_plasma_frequency_eV": 3.32, "resistivity_times_mean_free_path_along_best_axis_1e-16_ohm_m2": 15.0, "resistivity_times_mean_free_path_along_worst_axis_1e-16_ohm_m2": 73.7, "spin_polarisation_of_current_percent": 61}, "ground_state": {"method": "r²SCAN+rVV10", "program": "dft", "energy_above_hull_meV_per_atom": 9, "magnetic_order": "ferromagnetic"}, "notes_on_the_results": {"notes": ["The plasma frequency is 1.38 eV in the ab plane and 3.32 along c, with a root mean square of 2.22.", "The resistivity times λ is 73.7 × 10⁻¹⁶ Ω m² in the ab plane and 15.0 along c, with a harmonic mean of 32.0.", "The mean plasma frequency is 2.00 eV for the majority spin and 0.98 eV for the minority spin, which add in squares. In these sums the two spins have 0.36 and 0.20 states per eV and atom, with root-mean-square velocities of 3.37 and 2.20 × 10⁵ m/s. With one relaxation time, the current's spin polarisation is 61%, in favour of the majority spin."]}, "run_times": {"this_property": ["r²SCAN+rVV10 single point with band energies, 3 runs (9 atoms, 432 k-points, spin-polarised): from 31 s (bands at 90 k-points) to 50 s (bands at 320 k-points) on 16 vCPUs (AMD EPYC), summing to 1.9 min.", "BoltzTraP2, band interpolation and Boltzmann transport, 2 runs (9 atoms): 3 s (13 bands, 90 irreducible k-points) and 4 s (14 bands, 49 irreducible k-points) on 4 vCPUs (AMD EPYC).", "Together these used 31 vCPU-minutes."]}}